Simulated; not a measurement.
{"formula": "C5H12ClNO", "space_group": "P2_1/c", "property": "band gap", "method": {"name": "HSE06, without phonons or spin–orbit coupling, but for the values that name the coupling", "program": "dft", "known_error": "In our tests on crystals of molecules or rare-gas atoms, HSE06's gap was 2 to 4.6 eV narrower than our G₀W₀'s and 3.8 narrower than one measured band gap, though 0.3 above one edge of absorption."}, "values": {"band_gap_eV": 5.93, "gap_type": "direct", "valence_top_at": "Γ", "conduction_bottom_at": "Γ", "least_direct_gap_eV": 5.93, "band_gap_with_spin_orbit_eV": 5.93}, "structure": {"cell": {"a": 5.154, "b": 25.162, "c": 5.058, "beta": 96.11}, "sites": [["C", "4e", 0.0163, 0.085, 0.1441], ["C", "4e", 0.0541, 0.6423, 0.4214], ["C", "4e", 0.1062, 0.0775, 0.4364], ["C", "4e", 0.1766, 0.1785, 0.1711], ["C", "4e", 0.3267, 0.1169, 0.5198], ["H", "4e", 0.0581, 0.5844, 0.9473], ["H", "4e", 0.1132, 0.6475, 0.6336], ["H", "4e", 0.1231, 0.2199, 0.1308], ["H", "4e", 0.1087, 0.1844, 0.5552], ["H", "4e", 0.1642, 0.0703, 0.0232], ["H", "4e", 0.1743, 0.0368, 0.4756], ["H", "4e", 0.2198, 0.6541, 0.3161], ["H", "4e", 0.2718, 0.7416, 0.756], ["H", "4e", 0.3441, 0.1697, 0.0618], ["H", "4e", 0.3867, 0.1135, 0.7325], ["H", "4e", 0.4499, 0.7075, 0.9625], ["H", "4e", 0.4972, 0.1065, 0.4186], ["O", "4e", 0.2755, 0.7254, 0.9326], ["N", "4e", 0.2607, 0.1724, 0.4555], ["Cl", "4e", 0.266, 0.5427, 0.4516]], "relaxed_in": "r²SCAN+rVV10", "starting_structure": "a measured one from the Crystallography Open Database"}, "ground_state": {"method": "r²SCAN+rVV10", "program": "dft", "energy_above_hull_meV_per_atom": 144, "band_gap_eV": 4.77, "magnetic_order": "none"}, "notes_on_the_results": {"notes": ["Spin–orbit coupling doesn't change the gap in r²SCAN on this structure, and so is taken not to change HSE06's.", "The remaining notes are on the crystal's structure and ground state.", "Its volume ends 8% smaller than in the measured structure from which it began. The calculation leaves out thermal and zero-point expansion.", "Another structure of this formula, a measured one (COD 7219502) in space group P2_1/c too, made of separate Cl and C₅H₁₂ON groups, lies 41 meV per atom below the crystal."]}, "run_times": {"this_property": ["HSE06 single point with band energies (80 atoms, 15 k-points, bands at 7 k-points): 40 s on 32 vCPUs (Intel Xeon).", "r²SCAN single point, 2 runs (80 atoms): 14 s (21 k-points) and 21 s (56 k-points) on 16 vCPUs.", "r²SCAN single point with band energies, 2 runs (80 atoms, 21 k-points): 14 s (bands at 5 k-points) and 34 s (bands at 66 k-points) on 16 vCPUs (Intel Xeon).", "r²SCAN+SOC single point with band energies (80 atoms, 21 k-points, with a search for the band edges over many further k-points): 37 s on 16 vCPUs (Intel Xeon).", "Together these used 53 vCPU-minutes.", "Of these, the runs added for a study of the band edges with spin–orbit coupling (methods run: r²SCAN, r²SCAN+SOC) used 32 vCPU-minutes.", "A calculation may also rest on runs that weren't added for it."]}}